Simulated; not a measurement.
{"formula": "Rb2Mg(H2P2O7)2·2H2O", "space_group": "P-1", "property": "refractive index and optical absorption", "method": {"name": "r²SCAN by independent particles, moved to HSE06's gap, without excitons, local fields, phonons or spin–orbit coupling", "program": "dft", "known_error": "In our tests on 54 crystals with direct gaps over 1.2 eV, it missed the refractive index measured below the gap by 3% on average, while Abbe numbers were about a quarter too high, and absorption near the edge was often only half the measured."}, "notes": ["The onsets share the error of HSE06's gap. In our tests on 19 crystals other than halides to which it gave over 6 eV, HSE06 missed the measured gap, mostly an edge of absorption, by 0.65 eV on average, and was usually too narrow.", "The remaining notes are on the crystal's structure and ground state.", "The gap in r²SCAN is typically 20 to 30% too narrow, by our tests."], "structure": {"cell": {"a": 6.925, "b": 7.403, "c": 7.76, "alpha": 81.58, "beta": 70.35, "gamma": 85.1}, "sites": [["Rb", "2i", 0.3979, 0.7763, 0.2114], ["Mg", "1a", 0, 0, 0], ["H", "2i", 0.1233, 0.1852, 0.6459], ["H", "2i", 0.121, 0.3185, 0.7877], ["H", "2i", 0.2411, 0.4611, 0.0389], ["H", "2i", 0.4231, 0.2338, 0.4165], ["P", "2i", 0.1548, 0.2328, 0.2563], ["P", "2i", 0.2618, 0.6919, 0.7456], ["O", "2i", 0.0626, 0.2073, 0.7749], ["O", "2i", 0.087, 0.7273, 0.6473], ["O", "2i", 0.1857, 0.1136, 0.1078], ["O", "2i", 0.2339, 0.1564, 0.411], ["O", "2i", 0.2418, 0.4983, 0.842], ["O", "2i", 0.2504, 0.4231, 0.1686], ["O", "2i", 0.2469, 0.8373, 0.8654], ["O", "2i", 0.4551, 0.7088, 0.5689]], "relaxed_in": "r²SCAN", "starting_structure": "a calculated one from the Materials Project"}, "values": {"refractive_index_at_long_wavelengths": 1.51, "electronic_permittivity": 2.28, "refractive_index_at_589_nm": 1.52, "refractive_index_at_589_nm_by_polarisation": {"at 45° from a": 1.5, "at 48° from b": 1.51, "at 23° from c": 1.54}, "birefringence_at_long_wavelengths": 0.042, "birefringence_at_589_nm": 0.043, "abbe_number": 88, "onset_of_direct_absorption_at_1_per_μm_eV": 8.2, "onset_above_band_gap_eV": 0.91, "onset_of_direct_absorption_at_10_per_μm_eV": 9.18, "direct_absorption_at_589_nm_per_μm": 0, "efficiency_of_an_ideal_solar_cell_0.5_μm_thick_by_direct_absorption_percent": 0.0}, "ground_state": {"method": "r²SCAN", "program": "dft", "energy_above_hull_meV_per_atom": 0, "magnetic_order": "none"}, "notes_on_the_results": {"notes": ["Every transition is moved up by 1.14 eV, which makes the least direct gap 7.30 eV, as in HSE06. That is also its band gap, to within 0.02 eV.", "The transition across r²SCAN's least direct gap, at Γ, is weak: its Kane energy 2|p|²/m is 0.11 eV, as a mean over polarisations. The first transition at that point whose mean Kane energy is 1 eV or more lies 0.90 eV higher.", "Direct absorption that is under 1 per μm, but can still matter in a thick piece, begins at the least direct gap of 7.30 eV.", "Some polarisation reaches 1 per μm at 7.97 eV, and at 8.35 eV all of them do, a spread of 0.38 eV. The first polarisation lies at 21° from b and the last at 19° from c, 75° apart.", "Up to 14 eV, the mean ε₂, smoothed, has a peak of 2.5 at 11.2 eV."]}, "run_times": {"this_property": ["HSE06 single point with band energies (31 atoms, 18 k-points, bands at 7 k-points): 25 s on 16 vCPUs (AMD EPYC).", "r²SCAN single point with independent-particle optics, 2 runs (31 atoms, 48 k-points): 13 s (1 k-point for the optics, 59 empty bands) and 3.3 min (90 empty bands) on 16 vCPUs (AMD EPYC).", "Together these used 63 vCPU-minutes."]}}